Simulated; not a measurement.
{"formula": "YMnNi4", "space_group": "F-43m", "property": "magnetic ground state among collinear orders", "method": {"name": "r²SCAN", "program": "dft", "known_error": "On metals of V to Ni other than oxides and halides in our tests, it told rightly whether a magnet has a net moment or is an antiferromagnet in 82 of 96, made strong magnets' net moments 14% too large on average, and gave moments to 13 of 22 that have no magnetic order."}, "notes": ["The moments are spins alone, and a site's is that within a sphere whose radius is about 0.4 of its atom's shortest bond.", "Moments that are too large can reverse the polarisation's sign, as they do in iron.", "A real form can lie above another if it is made at high pressure or temperature. DFT can also misrank two forms, as r²SCAN puts rutile above anatase, and hcp Co above bcc.", "In our tests r²SCAN made most magnetic metals' net moments too large, a few by over half. A weak moment can be several times too large, and even a large one may not be real."], "caution": "Some of these results are doubtful; see the notes after them.", "values": {"magnetic_order": "ferromagnetic", "kind_of_order_is_decided_in_this_method": true, "net_moment_μB_per_formula_unit": 5.61, "magnetisation_T": 0.8, "site_moments_μB": {"Y": -0.07, "Mn": 4.14, "Ni": 0.45}, "spin_polarisation_at_fermi_level_percent": -73, "list_of_orders": [{"order": "parallel spins", "energy_meV_per_magnetic_atom": 0}, {"order": "spins opposed in 1/4 of the Mn–Mn pairs at 4.87 Å and half at 6.89 Å", "energy_meV_per_magnetic_atom": 28}, {"order": "spins opposed in half of the Mn–Mn pairs at 4.87 Å and all at 6.89 Å", "energy_meV_per_magnetic_atom": 96}, {"order": "spins opposed in 2/3 of the Mn–Mn pairs at 4.87 Å and none at 6.89 Å", "energy_meV_per_magnetic_atom": 98}]}, "structure": {"cell": {"a": 6.887}, "sites": [["Y", "4a", 0, 0, 0], ["Mn", "4c", 0.25, 0.25, 0.25], ["Ni", "16e", 0.6238, 0.6238, 0.6238]], "relaxed_in": "r²SCAN", "starting_structure": "a calculated one from the Materials Project"}, "ground_state": {"method": "r²SCAN", "program": "dft", "energy_above_hull_meV_per_atom": 15}, "notes_on_the_results": {"notes": ["By their coarse meshes of k-points, the list's energies can be several meV off.", "The polarisation is averaged over about 0.1 eV, and is negative since it favours the minority spin.", "Another structure of this formula, one built by analogy with a form of LaNi₄Pt, in space group Cmmm, lies 9 meV per atom below the crystal.", "This is the lowest state found from six collinear starts. The list's distances and energies, per Mn, are from rougher runs with fewer k-points, on the structure relaxed from parallel spins. With the two compared states relaxed and with the full k-points, the best other state lies 30 meV per Mn higher. The best other state turns over less often than the simplest orders do, as with two layers up and two down. Against parallel spins, one of the simplest lies at +88 meV per Mn with the full k-points, and any that had only a rougher run may lie lower. The list leaves out further states, from +100 up."]}}